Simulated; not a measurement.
{"material": "amorphous Al₀.₇Si₀.₃O₀.₃₇N₀.₈₆ on 4H-SiC", "family": "amorphous insulators on GaN and silicon carbide", "design": {"channel": "4H-SiC", "host": "Al", "guest": "Si", "share": 0.3, "nitrogen": 0.7}, "what": "one periodic stack of amorphous Al₀.₇Si₀.₃O₀.₃₇N₀.₈₆ and 4H-SiC(0001), with two interfaces", "formula": "Al42C120H24N58O24Si138", "method": "Quenched from the melt with the learned potential PET-MAD, and partly relaxed in r²SCAN with the channel's inner planes held. The barriers use this stack's line-up, HSE06 edges for the channel, and dielectric-dependent PBE0 edges for the vibrating glass. The channel is two mirrored halves, whose backs are capped with hydrogen and face each other across a gap.", "check_against_measurements": {"summary": "Barriers for holes were compared with 18 photoemission values from three groups, mostly of simple oxides on GaN. A change of insulator within one group's values was 0.63 eV off, against 1.03 eV for predicting no change, but among the metal oxides alone it was hardly better than predicting no change. Barriers for electrons failed the same check (1.6 eV off, no better than no change), and oxynitrides, the interface's own dipole and the other properties are unchecked.", "properties": {"barrier for holes": {"bar": "missed, with an error in a change of 0.63 eV, where 0.5 was allowed and predicting no change gives 1.03", "least_change_taken_as_resolved": "0.65 eV"}}, "failed": {"barrier for electrons": "an error in a change of 1.63 eV, against a bar of 0.50 and 1.60 for predicting no change"}}, "known_limit": "Against 12 measured cases on GaN and SiC, ten of this method's conduction edges were within about 0.8 eV, as often high as low. MgO's was about 3 eV too low, and that of an oxide of Al and Ti 1.5 eV too high. So a change in the barrier for electrons between insulators was no better than predicting none.", "caveats": ["By our own rule, a cell is partly crystallised if its cations' strongest Bragg peak is over half a perfect crystal's. Glassy ones have 0.15 to 0.4 of it, and some lie between.", "The hybrid's gaps of these glasses can miss those of real films by about 2 eV either way. Silica's is 9.9 eV against a measured 8.9 (Afanas'ev and Stesmans, 2000), and MgO's barriers on GaN are 2.3 eV for holes and 0.1 for electrons, against a measured 1.2 and 2.8 (Supardan and colleagues, 2019)."], "quench_ps": 13.8, "partly_crystallised": false, "strongest_bragg_peak_of_the_cations": 0.284, "barriers_ev": {"electrons": 0.429, "holes": 1.237}, "r2scan_gap_at_one_k_point_ev": 2.844, "largest_force_left_ev_angstrom": 0.044, "structure_from_learned_potential": {"lattice_angstrom": [[9.228, 5.328, 0.0], [-9.228, 5.328, 0.0], [0.0, 0.0, 47.057]], "sites_fractional": [["Si", 0.9984, 0.4995, 0.5835], ["Si", 0.168, 0.8365, 0.5808], ["Si", 0.0038, 0.0079, 0.5824], ["Si", 0.1695, 0.3363, 0.5815], ["Si", 0.3318, 0.6683, 0.5825], ["Si", 0.3382, 0.173, 0.5842], ["Si", 0.5093, 0.5126, 0.5835], ["Si", 0.6727, 0.8421, 0.5819], ["Si", 0.4969, 0.9986, 0.5823], ["Si", 0.6654, 0.3327, 0.5825], ["Si", 0.8361, 0.6714, 0.5831], ["Si", 0.8341, 0.1714, 0.582], ["C", 0.1646, 0.6678, 0.5688], ["C", 0.3343, 0.004, 0.5689], ["C", 0.171, 0.1706, 0.5692], ["C", 0.3371, 0.504, 0.5698], ["C", 0.5008, 0.8345, 0.5694], ["C", 0.5024, 0.3401, 0.57], ["C", 0.6719, 0.674, 0.5684], ["C", 0.8377, 0.007, 0.5685], ["C", 0.6646, 0.1652, 0.5687], ["C", 0.8336, 0.502, 0.5697], ["C", 0.0027, 0.8387, 0.5694], ["C", 0.0025, 0.3361, 0.5685], ["Si", 0.1658, 0.6664, 0.5288], ["Si", 0.3337, 0.001, 0.5288], ["Si", 0.1674, 0.1672, 0.529], ["Si", 0.3343, 0.5008, 0.5292], ["Si", 0.5001, 0.8335, 0.529], ["Si", 0.5004, 0.3348, 0.5295], ["Si", 0.6675, 0.6675, 0.5288], ["Si", 0.8341, 0.0013, 0.5287], ["Si", 0.666, 0.1659, 0.5288], ["Si", 0.8333, 0.5004, 0.5294], ["Si", 0.0002, 0.8341, 0.5289], ["Si", 0.0002, 0.3337, 0.5288], ["C", 0.1667, 0.5, 0.5156], ["C", 0.3333, 0.8333, 0.5156], ["C", 0.1667, 1.0, 0.5156], ["C", 0.3333, 0.3333, 0.5156], ["C", 0.5, 0.6667, 0.5156], ["C", 0.5, 0.1667, 0.5156], ["C", 0.6667, 0.5, 0.5156], ["C", 0.8333, 0.8333, 0.5156], ["C", 0.6667, 1.0, 0.5156], ["C", 0.8333, 0.3333, 0.5156], ["C", 0.0, 0.6667, 0.5156], ["C", 0.0, 0.1667, 0.5156], ["Si", 0.1667, 0.5, 0.4753], ["Si", 0.3333, 0.8333, 0.4753], ["Si", 0.1667, 1.0, 0.4753], ["Si", 0.3333, 0.3333, 0.4753], ["Si", 0.5, 0.6667, 0.4753], ["Si", 0.5, 0.1667, 0.4753], ["Si", 0.6667, 0.5, 0.4753], ["Si", 0.8333, 0.8333, 0.4753], ["Si", 0.6667, 1.0, 0.4753], ["Si", 0.8333, 0.3333, 0.4753], ["Si", 0.0, 0.6667, 0.4753], ["Si", 0.0, 0.1667, 0.4753], ["C", 0.1667, 0.6667, 0.4619], ["C", 0.3333, 0.0, 0.4619], ["C", 0.1667, 0.1667, 0.4619], ["C", 0.3333, 0.5, 0.4619], ["C", 0.5, 0.8333, 0.4619], ["C", 0.5, 0.3333, 0.4619], ["C", 0.6667, 0.6667, 0.4619], ["C", 0.8333, 0.0, 0.4619], ["C", 0.6667, 0.1667, 0.4619], ["C", 0.8333, 0.5, 0.4619], ["C", 0.0, 0.8333, 0.4619], ["C", 0.0, 0.3333, 0.4619], ["Si", 0.1667, 0.6667, 0.4218], ["Si", 0.3333, 0.0, 0.4218], ["Si", 0.1667, 0.1667, 0.4218], ["Si", 0.3333, 0.5, 0.4218], ["Si", 0.5, 0.8333, 0.4218], ["Si", 0.5, 0.3333, 0.4218], ["Si", 0.6667, 0.6667, 0.4218], ["Si", 0.8333, 0.0, 0.4218], ["Si", 0.6667, 0.1667, 0.4218], ["Si", 0.8333, 0.5, 0.4218], ["Si", 0.0, 0.8333, 0.4218], ["Si", 0.0, 0.3333, 0.4218], ["C", 1.0, 0.5, 0.4086], ["C", 0.1667, 0.8333, 0.4086], ["C", 0.0, 0.0, 0.4086], ["C", 0.1667, 0.3333, 0.4086], ["C", 0.3333, 0.6667, 0.4086], ["C", 0.3333, 0.1667, 0.4086], ["C", 0.5, 0.5, 0.4086], ["C", 0.6667, 0.8333, 0.4086], ["C", 0.5, 1.0, 0.4086], ["C", 0.6667, 0.3333, 0.4086], ["C", 0.8333, 0.6667, 0.4086], ["C", 0.8333, 0.1667, 0.4086], ["Si", 1.0, 0.5, 0.3683], ["Si", 0.1667, 0.8333, 0.3683], ["Si", 0.0, 0.0, 0.3683], ["Si", 0.1667, 0.3333, 0.3683], ["Si", 0.3333, 0.6667, 0.3683], ["Si", 0.3333, 0.1667, 0.3683], ["Si", 0.5, 0.5, 0.3683], ["Si", 0.6667, 0.8333, 0.3683], ["Si", 0.5, 1.0, 0.3683], ["Si", 0.6667, 0.3333, 0.3683], ["Si", 0.8333, 0.6667, 0.3683], ["Si", 0.8333, 0.1667, 0.3683], ["C", 0.1667, 0.6667, 0.3549], ["C", 0.3333, 0.0, 0.3549], ["C", 0.1667, 0.1667, 0.3549], ["C", 0.3333, 0.5, 0.3549], ["C", 0.5, 0.8333, 0.3549], ["C", 0.5, 0.3333, 0.3549], ["C", 0.6667, 0.6667, 0.3549], ["C", 0.8333, 0.0, 0.3549], ["C", 0.6667, 0.1667, 0.3549], ["C", 0.8333, 0.5, 0.3549], ["C", 0.0, 0.8333, 0.3549], ["C", 0.0, 0.3333, 0.3549], ["H", 0.1667, 0.6667, 0.3322], ["H", 0.3333, 0.0, 0.3322], ["H", 0.1667, 0.1667, 0.3322], ["H", 0.3333, 0.5, 0.3322], ["H", 0.5, 0.8333, 0.3322], ["H", 0.5, 0.3333, 0.3322], ["H", 0.6667, 0.6667, 0.3322], ["H", 0.8333, 0.0, 0.3322], ["H", 0.6667, 0.1667, 0.3322], ["H", 0.8333, 0.5, 0.3322], ["H", 0.0, 0.8333, 0.3322], ["H", 0.0, 0.3333, 0.3322], ["Si", 0.9982, 0.5113, 0.0005], ["Si", 0.1658, 0.8389, 0.9978], ["Si", 0.9985, 0.0057, 0.9993], ["Si", 0.1716, 0.3459, 0.997], ["Si", 0.3346, 0.6762, 0.9992], ["Si", 0.334, 0.1661, 0.9999], ["Si", 0.5028, 0.5025, 0.0005], ["Si", 0.6646, 0.8365, 0.9994], ["Si", 0.4979, 0.0011, 0.9986], ["Si", 0.6711, 0.3349, 0.001], ["Si", 0.8323, 0.6747, 0.9997], ["Si", 0.8386, 0.1742, 0.0034], ["C", 0.1666, 0.6736, 0.013], ["C", 0.3319, 0.0006, 0.013], ["C", 0.1678, 0.1732, 0.0112], ["C", 0.3361, 0.5066, 0.0127], ["C", 0.5002, 0.8383, 0.0135], ["C", 0.5013, 0.3332, 0.0134], ["C", 0.6667, 0.6708, 0.0137], ["C", 0.8342, 0.0038, 0.0137], ["C", 0.6669, 0.1673, 0.0139], ["C", 0.8317, 0.5062, 0.0137], ["C", 0.0011, 0.8396, 0.0125], ["C", 0.0048, 0.3437, 0.0134], ["Si", 0.1669, 0.6682, 0.0532], ["Si", 0.3328, 0.9994, 0.0532], ["Si", 0.1669, 0.1682, 0.0526], ["Si", 0.3335, 0.5012, 0.0529], ["Si", 0.4999, 0.834, 0.0533], ["Si", 0.5002, 0.3331, 0.0535], ["Si", 0.6665, 0.6674, 0.0535], ["Si", 0.8333, 0.9999, 0.0537], ["Si", 0.6659, 0.1661, 0.0539], ["Si", 0.833, 0.5012, 0.0537], ["Si", 0.0006, 0.8345, 0.0531], ["Si", 0.002, 0.3359, 0.0536], ["C", 0.1667, 0.5, 0.0668], ["C", 0.3333, 0.8333, 0.0668], ["C", 0.1667, 1.0, 0.0668], ["C", 0.3333, 0.3333, 0.0668], ["C", 0.5, 0.6667, 0.0668], ["C", 0.5, 0.1667, 0.0668], ["C", 0.6667, 0.5, 0.0668], ["C", 0.8333, 0.8333, 0.0668], ["C", 0.6667, 1.0, 0.0668], ["C", 0.8333, 0.3333, 0.0668], ["C", 0.0, 0.6667, 0.0668], ["C", 0.0, 0.1667, 0.0668], ["Si", 0.1667, 0.5, 0.107], ["Si", 0.3333, 0.8333, 0.107], ["Si", 0.1667, 1.0, 0.107], ["Si", 0.3333, 0.3333, 0.107], ["Si", 0.5, 0.6667, 0.107], ["Si", 0.5, 0.1667, 0.107], ["Si", 0.6667, 0.5, 0.107], ["Si", 0.8333, 0.8333, 0.107], ["Si", 0.6667, 1.0, 0.107], ["Si", 0.8333, 0.3333, 0.107], ["Si", 0.0, 0.6667, 0.107], ["Si", 0.0, 0.1667, 0.107], ["C", 0.1667, 0.6667, 0.1204], ["C", 0.3333, 0.0, 0.1204], ["C", 0.1667, 0.1667, 0.1204], ["C", 0.3333, 0.5, 0.1204], ["C", 0.5, 0.8333, 0.1204], ["C", 0.5, 0.3333, 0.1204], ["C", 0.6667, 0.6667, 0.1204], ["C", 0.8333, 0.0, 0.1204], ["C", 0.6667, 0.1667, 0.1204], ["C", 0.8333, 0.5, 0.1204], ["C", 0.0, 0.8333, 0.1204], ["C", 0.0, 0.3333, 0.1204], ["Si", 0.1667, 0.6667, 0.1605], ["Si", 0.3333, 0.0, 0.1605], ["Si", 0.1667, 0.1667, 0.1605], ["Si", 0.3333, 0.5, 0.1605], ["Si", 0.5, 0.8333, 0.1605], ["Si", 0.5, 0.3333, 0.1605], ["Si", 0.6667, 0.6667, 0.1605], ["Si", 0.8333, 0.0, 0.1605], ["Si", 0.6667, 0.1667, 0.1605], ["Si", 0.8333, 0.5, 0.1605], ["Si", 0.0, 0.8333, 0.1605], ["Si", 0.0, 0.3333, 0.1605], ["C", 1.0, 0.5, 0.1738], ["C", 0.1667, 0.8333, 0.1738], ["C", 0.0, 0.0, 0.1738], ["C", 0.1667, 0.3333, 0.1738], ["C", 0.3333, 0.6667, 0.1738], ["C", 0.3333, 0.1667, 0.1738], ["C", 0.5, 0.5, 0.1738], ["C", 0.6667, 0.8333, 0.1738], ["C", 0.5, 1.0, 0.1738], ["C", 0.6667, 0.3333, 0.1738], ["C", 0.8333, 0.6667, 0.1738], ["C", 0.8333, 0.1667, 0.1738], ["Si", 1.0, 0.5, 0.214], ["Si", 0.1667, 0.8333, 0.214], ["Si", 0.0, 0.0, 0.214], ["Si", 0.1667, 0.3333, 0.214], ["Si", 0.3333, 0.6667, 0.214], ["Si", 0.3333, 0.1667, 0.214], ["Si", 0.5, 0.5, 0.214], ["Si", 0.6667, 0.8333, 0.214], ["Si", 0.5, 1.0, 0.214], ["Si", 0.6667, 0.3333, 0.214], ["Si", 0.8333, 0.6667, 0.214], ["Si", 0.8333, 0.1667, 0.214], ["C", 0.1667, 0.6667, 0.2274], ["C", 0.3333, 0.0, 0.2274], ["C", 0.1667, 0.1667, 0.2274], ["C", 0.3333, 0.5, 0.2274], ["C", 0.5, 0.8333, 0.2274], ["C", 0.5, 0.3333, 0.2274], ["C", 0.6667, 0.6667, 0.2274], ["C", 0.8333, 0.0, 0.2274], ["C", 0.6667, 0.1667, 0.2274], ["C", 0.8333, 0.5, 0.2274], ["C", 0.0, 0.8333, 0.2274], ["C", 0.0, 0.3333, 0.2274], ["H", 0.1667, 0.6667, 0.2502], ["H", 0.3333, 0.0, 0.2502], ["H", 0.1667, 0.1667, 0.2502], ["H", 0.3333, 0.5, 0.2502], ["H", 0.5, 0.8333, 0.2502], ["H", 0.5, 0.3333, 0.2502], ["H", 0.6667, 0.6667, 0.2502], ["H", 0.8333, 0.0, 0.2502], ["H", 0.6667, 0.1667, 0.2502], ["H", 0.8333, 0.5, 0.2502], ["H", 0.0, 0.8333, 0.2502], ["H", 0.0, 0.3333, 0.2502], ["O", 0.1336, 0.332, 0.7276], ["Al", 0.3938, 0.2405, 0.6871], ["Al", 0.5105, 0.8432, 0.9404], ["Al", 0.6795, 0.1504, 0.9492], ["N", 0.8075, 0.0143, 0.8709], ["O", 0.6429, 0.1737, 0.784], ["N", 0.9819, 0.8996, 0.8603], ["N", 0.9997, 0.7154, 0.8094], ["Al", 0.0233, 0.7415, 0.848], ["Al", 0.1457, 0.6897, 0.734], ["N", 0.9886, 0.4715, 0.6198], ["N", 0.6771, 0.3245, 0.9635], ["N", 0.5779, 0.6149, 0.8076], ["N", 0.5439, 0.0099, 0.8452], ["Si", 0.2958, 0.7752, 0.8857], ["Al", 0.6777, 0.0851, 0.8161], ["N", 0.7275, 0.9335, 0.8155], ["O", 0.8621, 0.0421, 0.6657], ["N", 0.3337, 0.687, 0.9623], ["Si", 0.666, 0.7823, 0.7912], ["N", 0.8703, 0.2126, 0.7089], ["N", 0.4995, 0.0046, 0.9616], ["Si", 0.7055, 0.4394, 0.6845], ["N", 0.1518, 0.4446, 0.6713], ["Si", 0.7908, 0.0269, 0.6982], ["Si", 0.8883, 0.6768, 0.781], ["Al", 0.1659, 0.6751, 0.9459], ["N", 0.5031, 0.4402, 0.8751], ["N", 0.664, 0.8353, 0.9634], ["Al", 0.3294, 0.9982, 0.9384], ["N", 0.4488, 0.2837, 0.7706], ["N", 0.7157, 0.5104, 0.9215], ["Al", 0.4253, 0.9276, 0.6923], ["N", 0.2159, 0.6564, 0.7707], ["Al", 0.5026, 0.0899, 0.8795], ["N", 0.829, 0.3007, 0.8207], ["Al", 0.5057, 0.3283, 0.9512], ["N", 0.2214, 0.3505, 0.7784], ["N", 0.8181, 0.792, 0.7744], ["O", 0.9821, 0.9995, 0.9636], ["N", 0.7221, 0.0534, 0.9221], ["Si", 0.8384, 0.7691, 0.6871], ["N", 0.8626, 0.9141, 0.7111], ["N", 0.3081, 0.6679, 0.6185], ["Si", 0.6885, 0.6983, 0.6311], ["N", 0.0143, 0.7475, 0.7507], ["Al", 0.3609, 0.5338, 0.949], ["Al", 0.0125, 0.8435, 0.6351], ["N", 0.3295, 0.956, 0.7958], ["Si", 0.9854, 0.319, 0.8367], ["O", 0.8326, 0.686, 0.9647], ["Al", 0.6132, 0.8794, 0.8547], ["N", 0.0063, 0.0207, 0.6203], ["N", 0.6989, 0.8578, 0.6186], ["N", 0.3807, 0.3481, 0.7172], ["N", 0.5015, 0.6593, 0.9229], ["Al", 0.8142, 0.9694, 0.9417], ["Si", 0.3537, 0.2748, 0.861], ["Al", 0.1649, 0.492, 0.6347], ["N", 0.9467, 0.3355, 0.7689], ["N", 0.8838, 0.3611, 0.9206], ["O", 0.7007, 0.7223, 0.6652], ["N", 0.2031, 0.1915, 0.6749], ["Al", 0.8219, 0.1833, 0.8928], ["Al", 0.2423, 0.2597, 0.7473], ["O", 0.5585, 0.805, 0.7691], ["Al", 0.2254, 0.3596, 0.6939], ["Al", 0.4548, 0.1252, 0.7808], ["Al", 0.4991, 0.6247, 0.8865], ["Al", 0.626, 0.5768, 0.8432], ["Al", 0.767, 0.3904, 0.8487], ["O", 0.5409, 0.5566, 0.6179], ["N", 0.3546, 0.11, 0.8608], ["N", 0.7906, 0.4883, 0.7715], ["Al", 0.1842, 0.1859, 0.6352], ["O", 0.3517, 0.1632, 0.9647], ["O", 0.1187, 0.0656, 0.7348], ["N", 0.4701, 0.1212, 0.6787], ["N", 0.6632, 0.2791, 0.8792], ["O", 0.1693, 0.8352, 0.6177], ["N", 0.2155, 0.8089, 0.8569], ["Al", 0.0005, 0.3545, 0.9502], ["N", 0.8311, 0.1696, 0.6193], ["O", 0.6545, 0.436, 0.8278], ["O", 0.3126, 0.8211, 0.6647], ["N", 0.9873, 0.5204, 0.963], ["N", 0.3312, 0.8338, 0.7253], ["N", 0.7949, 0.6042, 0.7012], ["Al", 0.5034, 0.4171, 0.8013], ["Al", 0.0676, 0.0257, 0.6947], ["Al", 0.902, 0.0028, 0.8381], ["N", 0.3396, 0.179, 0.6204], ["O", 0.5531, 0.3839, 0.6662], ["O", 0.9123, 0.5599, 0.864], ["Al", 0.1404, 0.4687, 0.7811], ["O", 0.0283, 0.1871, 0.8255], ["N", 0.0047, 0.5002, 0.7202], ["Al", 0.4004, 0.7878, 0.7565], ["N", 0.6205, 0.9923, 0.6972], ["Si", 0.8311, 0.8672, 0.8832], ["N", 0.8406, 0.6945, 0.6194], ["N", 0.1623, 0.8423, 0.9599], ["Al", 0.0197, 0.8808, 0.9405], ["N", 0.5039, 0.4924, 0.9639], ["O", 0.4714, 0.2485, 0.9171], ["O", 0.1694, 0.9845, 0.9162], ["O", 0.8511, 0.191, 0.968], ["N", 0.1641, 0.6399, 0.9069], ["Si", 0.8185, 0.4546, 0.9416], ["O", 0.46, 0.9715, 0.6173], ["N", 0.6667, 0.3094, 0.6181], ["Al", 0.1635, 0.7845, 0.7875], ["Si", 0.8409, 0.0223, 0.6317], ["Al", 0.3511, 0.9643, 0.8356], ["N", 0.802, 0.3571, 0.668], ["Al", 0.9783, 0.404, 0.6852], ["O", 0.1773, 0.3391, 0.6173], ["Al", 0.6736, 0.6632, 0.9412], ["O", 0.1989, 0.2127, 0.877], ["N", 0.6717, 0.3435, 0.7172], ["O", 0.4248, 0.7327, 0.8708], ["Al", 0.504, 0.2129, 0.6408], ["Si", 0.979, 0.3318, 0.734], ["O", 0.139, 0.4392, 0.8204], ["N", 0.9699, 0.3315, 0.8707], ["Si", 0.6018, 0.3801, 0.8976], ["N", 0.3451, 0.3246, 0.8269], ["Al", 0.6672, 0.1856, 0.6964], ["Al", 0.8503, 0.5282, 0.7319], ["Si", 0.2, 0.3138, 0.8126], ["Al", 0.9986, 0.4922, 0.8906], ["Si", 0.8242, 0.33, 0.6316], ["Al", 0.1683, 0.0308, 0.8799], ["N", 0.6743, 0.7333, 0.8664], ["N", 0.0098, 0.8612, 0.6731], ["N", 0.406, 0.928, 0.907], ["N", 0.1736, 0.3723, 0.9604], ["Al", 0.5348, 0.3621, 0.7372], ["Si", 0.3212, 0.8227, 0.6315], ["Al", 0.9512, 0.8916, 0.7453], ["Si", 0.8062, 0.3422, 0.7845], ["N", 0.8513, 0.8454, 0.9185]]}, "structure_after_r2scan": {"lattice_angstrom": [[9.228, 5.328, 0.0], [-9.228, 5.328, 0.0], [0.0, 0.0, 47.057]], "sites_fractional": [["Si", 0.9959, 0.4948, 0.5837], ["Si", 0.1661, 0.8325, 0.5807], ["Si", 0.0016, 0.0032, 0.5822], ["Si", 0.1679, 0.3322, 0.5814], ["Si", 0.329, 0.6634, 0.5826], ["Si", 0.3362, 0.1689, 0.5842], ["Si", 0.5066, 0.5078, 0.5831], ["Si", 0.6697, 0.8371, 0.582], ["Si", 0.4939, 0.9936, 0.5823], ["Si", 0.663, 0.328, 0.5827], ["Si", 0.8336, 0.6665, 0.5829], ["Si", 0.8321, 0.1665, 0.5819], ["C", 0.1627, 0.6641, 0.5689], ["C", 0.3326, 0.0006, 0.5689], ["C", 0.1688, 0.1667, 0.5692], ["C", 0.3349, 0.5, 0.5697], ["C", 0.4986, 0.8305, 0.5695], ["C", 0.5007, 0.3363, 0.5701], ["C", 0.6697, 0.6701, 0.5683], ["C", 0.8353, 0.0024, 0.5686], ["C", 0.6627, 0.1613, 0.5688], ["C", 0.8315, 0.4978, 0.5698], ["C", 0.0008, 0.8347, 0.5694], ["C", 0.0008, 0.3323, 0.5687], ["Si", 0.1653, 0.6656, 0.5289], ["Si", 0.3334, 0.0006, 0.5289], ["Si", 0.1672, 0.1666, 0.529], ["Si", 0.334, 0.5002, 0.5291], ["Si", 0.4998, 0.8327, 0.5291], ["Si", 0.5002, 0.3341, 0.5295], ["Si", 0.6671, 0.667, 0.5287], ["Si", 0.8338, 0.0007, 0.5286], ["Si", 0.6656, 0.1651, 0.5289], ["Si", 0.833, 0.4996, 0.5294], ["Si", 0.0001, 0.8336, 0.5289], ["Si", 0.0, 0.3331, 0.5288], ["C", 0.1667, 0.5, 0.5156], ["C", 0.3333, 0.8333, 0.5156], ["C", 0.1667, 1.0, 0.5156], ["C", 0.3333, 0.3333, 0.5156], ["C", 0.5, 0.6667, 0.5156], ["C", 0.5, 0.1667, 0.5156], ["C", 0.6667, 0.5, 0.5156], ["C", 0.8333, 0.8333, 0.5156], ["C", 0.6667, 1.0, 0.5156], ["C", 0.8333, 0.3333, 0.5156], ["C", 0.0, 0.6667, 0.5156], ["C", 0.0, 0.1667, 0.5156], ["Si", 0.1667, 0.5, 0.4753], ["Si", 0.3333, 0.8333, 0.4753], ["Si", 0.1667, 1.0, 0.4753], ["Si", 0.3333, 0.3333, 0.4753], ["Si", 0.5, 0.6667, 0.4753], ["Si", 0.5, 0.1667, 0.4753], ["Si", 0.6667, 0.5, 0.4753], ["Si", 0.8333, 0.8333, 0.4753], ["Si", 0.6667, 1.0, 0.4753], ["Si", 0.8333, 0.3333, 0.4753], ["Si", 0.0, 0.6667, 0.4753], ["Si", 0.0, 0.1667, 0.4753], ["C", 0.1667, 0.6667, 0.4619], ["C", 0.3333, 0.0, 0.4619], ["C", 0.1667, 0.1667, 0.4619], ["C", 0.3333, 0.5, 0.4619], ["C", 0.5, 0.8333, 0.4619], ["C", 0.5, 0.3333, 0.4619], ["C", 0.6667, 0.6667, 0.4619], ["C", 0.8333, 0.0, 0.4619], ["C", 0.6667, 0.1667, 0.4619], ["C", 0.8333, 0.5, 0.4619], ["C", 0.0, 0.8333, 0.4619], ["C", 0.0, 0.3333, 0.4619], ["Si", 0.1667, 0.6667, 0.4218], ["Si", 0.3333, 0.0, 0.4218], ["Si", 0.1667, 0.1667, 0.4218], ["Si", 0.3333, 0.5, 0.4218], ["Si", 0.5, 0.8333, 0.4218], ["Si", 0.5, 0.3333, 0.4218], ["Si", 0.6667, 0.6667, 0.4218], ["Si", 0.8333, 0.0, 0.4218], ["Si", 0.6667, 0.1667, 0.4218], ["Si", 0.8333, 0.5, 0.4218], ["Si", 0.0, 0.8333, 0.4218], ["Si", 0.0, 0.3333, 0.4218], ["C", 1.0, 0.5, 0.4086], ["C", 0.1667, 0.8333, 0.4086], ["C", 0.0, 0.0, 0.4086], ["C", 0.1667, 0.3333, 0.4086], ["C", 0.3333, 0.6667, 0.4086], ["C", 0.3333, 0.1667, 0.4086], ["C", 0.5, 0.5, 0.4086], ["C", 0.6667, 0.8333, 0.4086], ["C", 0.5, 1.0, 0.4086], ["C", 0.6667, 0.3333, 0.4086], ["C", 0.8333, 0.6667, 0.4086], ["C", 0.8333, 0.1667, 0.4086], ["Si", 1.0, 0.5, 0.3683], ["Si", 0.1667, 0.8333, 0.3683], ["Si", 0.0, 0.0, 0.3683], ["Si", 0.1667, 0.3333, 0.3683], ["Si", 0.3333, 0.6667, 0.3683], ["Si", 0.3333, 0.1667, 0.3683], ["Si", 0.5, 0.5, 0.3683], ["Si", 0.6667, 0.8333, 0.3683], ["Si", 0.5, 1.0, 0.3683], ["Si", 0.6667, 0.3333, 0.3683], ["Si", 0.8333, 0.6667, 0.3683], ["Si", 0.8333, 0.1667, 0.3683], ["C", 0.1667, 0.6667, 0.3549], ["C", 0.3333, 0.0, 0.3549], ["C", 0.1667, 0.1667, 0.3549], ["C", 0.3333, 0.5, 0.3549], ["C", 0.5, 0.8333, 0.3549], ["C", 0.5, 0.3333, 0.3549], ["C", 0.6667, 0.6667, 0.3549], ["C", 0.8333, 0.0, 0.3549], ["C", 0.6667, 0.1667, 0.3549], ["C", 0.8333, 0.5, 0.3549], ["C", 0.0, 0.8333, 0.3549], ["C", 0.0, 0.3333, 0.3549], ["H", 0.1667, 0.6667, 0.3322], ["H", 0.3333, 0.0, 0.3322], ["H", 0.1667, 0.1667, 0.3322], ["H", 0.3333, 0.5, 0.3322], ["H", 0.5, 0.8333, 0.3322], ["H", 0.5, 0.3333, 0.3322], ["H", 0.6667, 0.6667, 0.3322], ["H", 0.8333, 0.0, 0.3322], ["H", 0.6667, 0.1667, 0.3322], ["H", 0.8333, 0.5, 0.3322], ["H", 0.0, 0.8333, 0.3322], ["H", 0.0, 0.3333, 0.3322], ["Si", 0.9962, 0.5053, 0.0006], ["Si", 0.1645, 0.8333, 0.9983], ["Si", 0.9965, 0.0004, 0.9994], ["Si", 0.1699, 0.34, 0.9972], ["Si", 0.3336, 0.6713, 0.9992], ["Si", 0.3318, 0.161, 0.0002], ["Si", 0.5017, 0.4969, 0.0006], ["Si", 0.6627, 0.8304, 0.9995], ["Si", 0.4966, 0.9966, 0.9987], ["Si", 0.6695, 0.3295, 0.0014], ["Si", 0.8313, 0.6695, 0.9999], ["Si", 0.8368, 0.1689, 0.0036], ["C", 0.1653, 0.6682, 0.013], ["C", 0.3308, 0.9964, 0.0132], ["C", 0.166, 0.1682, 0.0112], ["C", 0.3352, 0.5023, 0.0127], ["C", 0.4991, 0.834, 0.0134], ["C", 0.4998, 0.3286, 0.0136], ["C", 0.6658, 0.666, 0.0138], ["C", 0.8324, 0.9991, 0.0136], ["C", 0.6657, 0.1629, 0.0141], ["C", 0.8305, 0.5018, 0.0137], ["C", 0.9997, 0.8351, 0.0126], ["C", 0.0031, 0.3387, 0.0135], ["Si", 0.1667, 0.6672, 0.0532], ["Si", 0.3326, 0.9986, 0.0532], ["Si", 0.1665, 0.1672, 0.0527], ["Si", 0.3335, 0.5005, 0.0529], ["Si", 0.4997, 0.8333, 0.0532], ["Si", 0.5, 0.3323, 0.0536], ["Si", 0.6663, 0.6665, 0.0535], ["Si", 0.8329, 0.9991, 0.0537], ["Si", 0.6655, 0.1652, 0.0539], ["Si", 0.8327, 0.5005, 0.0537], ["Si", 0.0003, 0.8338, 0.0531], ["Si", 0.0017, 0.3351, 0.0536], ["C", 0.1667, 0.5, 0.0668], ["C", 0.3333, 0.8333, 0.0668], ["C", 0.1667, 1.0, 0.0668], ["C", 0.3333, 0.3333, 0.0668], ["C", 0.5, 0.6667, 0.0668], ["C", 0.5, 0.1667, 0.0668], ["C", 0.6667, 0.5, 0.0668], ["C", 0.8333, 0.8333, 0.0668], ["C", 0.6667, 1.0, 0.0668], ["C", 0.8333, 0.3333, 0.0668], ["C", 0.0, 0.6667, 0.0668], ["C", 0.0, 0.1667, 0.0668], ["Si", 0.1667, 0.5, 0.107], ["Si", 0.3333, 0.8333, 0.107], ["Si", 0.1667, 1.0, 0.107], ["Si", 0.3333, 0.3333, 0.107], ["Si", 0.5, 0.6667, 0.107], ["Si", 0.5, 0.1667, 0.107], ["Si", 0.6667, 0.5, 0.107], ["Si", 0.8333, 0.8333, 0.107], ["Si", 0.6667, 1.0, 0.107], ["Si", 0.8333, 0.3333, 0.107], ["Si", 0.0, 0.6667, 0.107], ["Si", 0.0, 0.1667, 0.107], ["C", 0.1667, 0.6667, 0.1204], ["C", 0.3333, 0.0, 0.1204], ["C", 0.1667, 0.1667, 0.1204], ["C", 0.3333, 0.5, 0.1204], ["C", 0.5, 0.8333, 0.1204], ["C", 0.5, 0.3333, 0.1204], ["C", 0.6667, 0.6667, 0.1204], ["C", 0.8333, 0.0, 0.1204], ["C", 0.6667, 0.1667, 0.1204], ["C", 0.8333, 0.5, 0.1204], ["C", 0.0, 0.8333, 0.1204], ["C", 0.0, 0.3333, 0.1204], ["Si", 0.1667, 0.6667, 0.1605], ["Si", 0.3333, 0.0, 0.1605], ["Si", 0.1667, 0.1667, 0.1605], ["Si", 0.3333, 0.5, 0.1605], ["Si", 0.5, 0.8333, 0.1605], ["Si", 0.5, 0.3333, 0.1605], ["Si", 0.6667, 0.6667, 0.1605], ["Si", 0.8333, 0.0, 0.1605], ["Si", 0.6667, 0.1667, 0.1605], ["Si", 0.8333, 0.5, 0.1605], ["Si", 0.0, 0.8333, 0.1605], ["Si", 0.0, 0.3333, 0.1605], ["C", 1.0, 0.5, 0.1738], ["C", 0.1667, 0.8333, 0.1738], ["C", 0.0, 0.0, 0.1738], ["C", 0.1667, 0.3333, 0.1738], ["C", 0.3333, 0.6667, 0.1738], ["C", 0.3333, 0.1667, 0.1738], ["C", 0.5, 0.5, 0.1738], ["C", 0.6667, 0.8333, 0.1738], ["C", 0.5, 1.0, 0.1738], ["C", 0.6667, 0.3333, 0.1738], ["C", 0.8333, 0.6667, 0.1738], ["C", 0.8333, 0.1667, 0.1738], ["Si", 1.0, 0.5, 0.214], ["Si", 0.1667, 0.8333, 0.214], ["Si", 0.0, 0.0, 0.214], ["Si", 0.1667, 0.3333, 0.214], ["Si", 0.3333, 0.6667, 0.214], ["Si", 0.3333, 0.1667, 0.214], ["Si", 0.5, 0.5, 0.214], ["Si", 0.6667, 0.8333, 0.214], ["Si", 0.5, 1.0, 0.214], ["Si", 0.6667, 0.3333, 0.214], ["Si", 0.8333, 0.6667, 0.214], ["Si", 0.8333, 0.1667, 0.214], ["C", 0.1667, 0.6667, 0.2274], ["C", 0.3333, 0.0, 0.2274], ["C", 0.1667, 0.1667, 0.2274], ["C", 0.3333, 0.5, 0.2274], ["C", 0.5, 0.8333, 0.2274], ["C", 0.5, 0.3333, 0.2274], ["C", 0.6667, 0.6667, 0.2274], ["C", 0.8333, 0.0, 0.2274], ["C", 0.6667, 0.1667, 0.2274], ["C", 0.8333, 0.5, 0.2274], ["C", 0.0, 0.8333, 0.2274], ["C", 0.0, 0.3333, 0.2274], ["H", 0.1667, 0.6667, 0.2502], ["H", 0.3333, 0.0, 0.2502], ["H", 0.1667, 0.1667, 0.2502], ["H", 0.3333, 0.5, 0.2502], ["H", 0.5, 0.8333, 0.2502], ["H", 0.5, 0.3333, 0.2502], ["H", 0.6667, 0.6667, 0.2502], ["H", 0.8333, 0.0, 0.2502], ["H", 0.6667, 0.1667, 0.2502], ["H", 0.8333, 0.5, 0.2502], ["H", 0.0, 0.8333, 0.2502], ["H", 0.0, 0.3333, 0.2502], ["O", 0.125, 0.3127, 0.7277], ["Al", 0.3853, 0.2227, 0.6868], ["Al", 0.5071, 0.8344, 0.9401], ["Al", 0.6784, 0.1418, 0.949], ["N", 0.7997, 0.9913, 0.8712], ["O", 0.6359, 0.1493, 0.7844], ["N", 0.9747, 0.877, 0.8608], ["N", 0.9927, 0.6933, 0.8096], ["Al", 0.0164, 0.7188, 0.8483], ["Al", 0.1377, 0.6684, 0.7344], ["N", 0.984, 0.4637, 0.6201], ["N", 0.6746, 0.3159, 0.964], ["N", 0.5706, 0.5906, 0.8079], ["N", 0.5365, 0.9866, 0.8456], ["Si", 0.2887, 0.7536, 0.8861], ["Al", 0.6689, 0.0594, 0.8162], ["N", 0.7186, 0.9082, 0.816], ["O", 0.8544, 0.0266, 0.6658], ["N", 0.3315, 0.6789, 0.9623], ["Si", 0.6578, 0.7575, 0.7915], ["N", 0.8609, 0.1935, 0.7088], ["N", 0.4974, 0.9978, 0.9617], ["Si", 0.6971, 0.4215, 0.6848], ["N", 0.1442, 0.4283, 0.6715], ["Si", 0.7811, 0.0076, 0.6982], ["Si", 0.8814, 0.6546, 0.7812], ["Al", 0.163, 0.665, 0.9462], ["N", 0.4952, 0.4179, 0.8756], ["N", 0.6589, 0.822, 0.9635], ["Al", 0.3258, 0.987, 0.9389], ["N", 0.443, 0.2598, 0.7711], ["N", 0.711, 0.4942, 0.9212], ["Al", 0.4159, 0.9108, 0.6926], ["N", 0.208, 0.6326, 0.7707], ["Al", 0.4958, 0.0675, 0.8797], ["N", 0.8222, 0.2771, 0.8211], ["Al", 0.5035, 0.3186, 0.9515], ["N", 0.2112, 0.3232, 0.7786], ["N", 0.8101, 0.7689, 0.7746], ["O", 0.9775, 0.9888, 0.9636], ["N", 0.717, 0.0378, 0.9227], ["Si", 0.8298, 0.7504, 0.687], ["N", 0.8521, 0.894, 0.7111], ["N", 0.3029, 0.6598, 0.6187], ["Si", 0.6841, 0.6894, 0.6309], ["N", 0.0051, 0.7245, 0.7508], ["Al", 0.3575, 0.5243, 0.9493], ["Al", 0.007, 0.835, 0.6348], ["N", 0.3222, 0.9326, 0.7966], ["Si", 0.9786, 0.2957, 0.8373], ["O", 0.833, 0.6793, 0.9646], ["Al", 0.605, 0.8549, 0.855], ["N", 0.0022, 0.0132, 0.6204], ["N", 0.6956, 0.8498, 0.6188], ["N", 0.372, 0.3268, 0.7176], ["N", 0.4976, 0.6467, 0.9231], ["Al", 0.8094, 0.954, 0.9418], ["Si", 0.3466, 0.2522, 0.8614], ["Al", 0.1605, 0.4833, 0.635], ["N", 0.9387, 0.3109, 0.7691], ["N", 0.8768, 0.3447, 0.9211], ["O", 0.6924, 0.705, 0.6652], ["N", 0.1943, 0.1751, 0.6749], ["Al", 0.8144, 0.1616, 0.8928], ["Al", 0.2296, 0.2356, 0.747], ["O", 0.55, 0.7802, 0.7693], ["Al", 0.2178, 0.3424, 0.694], ["Al", 0.4469, 0.0999, 0.7809], ["Al", 0.4919, 0.6033, 0.8871], ["Al", 0.6173, 0.5524, 0.8436], ["Al", 0.7588, 0.3674, 0.8488], ["O", 0.5368, 0.5491, 0.6177], ["N", 0.3456, 0.0863, 0.8615], ["N", 0.7849, 0.4655, 0.772], ["Al", 0.1802, 0.178, 0.635], ["O", 0.3487, 0.156, 0.9652], ["O", 0.1078, 0.0437, 0.7347], ["N", 0.4636, 0.1049, 0.6786], ["N", 0.6559, 0.2567, 0.8795], ["O", 0.1656, 0.8291, 0.6177], ["N", 0.208, 0.7834, 0.857], ["Al", 0.9987, 0.3455, 0.9503], ["N", 0.8285, 0.1616, 0.6195], ["O", 0.6449, 0.411, 0.8282], ["O", 0.302, 0.8081, 0.6647], ["N", 0.984, 0.5107, 0.963], ["N", 0.3238, 0.813, 0.7257], ["N", 0.7872, 0.5863, 0.7015], ["Al", 0.4952, 0.3926, 0.8015], ["Al", 0.0575, 0.0085, 0.6945], ["Al", 0.8929, 0.9772, 0.8383], ["N", 0.3359, 0.1718, 0.6205], ["O", 0.5456, 0.3679, 0.6667], ["O", 0.9048, 0.5364, 0.8641], ["Al", 0.1329, 0.4438, 0.781], ["O", 0.0203, 0.1624, 0.8262], ["N", 0.9961, 0.4796, 0.7207], ["Al", 0.3927, 0.763, 0.7563], ["N", 0.6109, 0.9733, 0.6971], ["Si", 0.8235, 0.8452, 0.8836], ["N", 0.8364, 0.6874, 0.6193], ["N", 0.1595, 0.8319, 0.9606], ["Al", 0.012, 0.8635, 0.9416], ["N", 0.5027, 0.4835, 0.964], ["O", 0.4688, 0.231, 0.918], ["O", 0.1617, 0.9662, 0.9167], ["O", 0.8485, 0.1847, 0.9682], ["N", 0.156, 0.6207, 0.9075], ["Si", 0.8148, 0.4417, 0.9418], ["O", 0.4546, 0.9638, 0.6176], ["N", 0.6628, 0.3014, 0.6184], ["Al", 0.1573, 0.7609, 0.7883], ["Si", 0.8372, 0.0134, 0.6316], ["Al", 0.3432, 0.9402, 0.8362], ["N", 0.7949, 0.341, 0.6682], ["Al", 0.9709, 0.3868, 0.6855], ["O", 0.175, 0.3326, 0.6173], ["Al", 0.6682, 0.6524, 0.9418], ["O", 0.1936, 0.1933, 0.878], ["N", 0.6642, 0.3248, 0.7174], ["O", 0.4167, 0.7099, 0.8712], ["Al", 0.4981, 0.1994, 0.6406], ["Si", 0.9697, 0.3111, 0.7341], ["O", 0.1316, 0.4144, 0.8206], ["N", 0.965, 0.31, 0.8713], ["Si", 0.5964, 0.3601, 0.8978], ["N", 0.3369, 0.3001, 0.8273], ["Al", 0.66, 0.1675, 0.696], ["Al", 0.8423, 0.5088, 0.7323], ["Si", 0.1917, 0.2884, 0.8128], ["Al", 0.9919, 0.4716, 0.8909], ["Si", 0.8197, 0.3202, 0.6317], ["Al", 0.1591, 0.0106, 0.8806], ["N", 0.6666, 0.7098, 0.8668], ["N", 0.0008, 0.8447, 0.673], ["N", 0.3994, 0.9077, 0.9075], ["N", 0.1722, 0.3659, 0.9606], ["Al", 0.5246, 0.3381, 0.7375], ["Si", 0.3148, 0.814, 0.6316], ["Al", 0.9415, 0.8681, 0.7452], ["Si", 0.7992, 0.3188, 0.7849], ["N", 0.8447, 0.8283, 0.9189]]}, "definitions": "The barrier for holes is the channel's valence edge less the insulator's, and that for electrons is the insulator's conduction edge less the channel's. By our own rule, the glass's valence edge passes over one filled level for every 20 anions, which in oxides usually puts it 0.2 to 0.7 eV under the highest, and with nitrogen can put it further. Its conduction edge passes over up to as many empty levels that are spread over fewer than ten atoms.", "run_times": ["r²SCAN and HSE06 on the channel's crystal (8 atoms): 8 s on 16 vCPUs (Intel Xeon).", "melt, quench and vibrations of the glass with PET-MAD, 6 runs (133 atoms): 2,437 to 2,670 s each on 4 vCPUs (AMD EPYC).", "r²SCAN relaxation of the glass in the DFT code, 6 runs (133 atoms): 77 to 305 s each on 16 vCPUs (AMD EPYC, Intel Xeon).", "levels of the glass in the DFT code, once with HSE06 and twice with dielectric-dependent PBE0, 6 runs (133 atoms): 147 to 272 s each on 16 vCPUs (AMD EPYC, Intel Xeon).", "melt and quench of the insulator on the channel with PET-MAD, 10 runs (310 atoms): 825 to 1,618 s each on 16 vCPUs (AMD EPYC, Intel Xeon).", "r²SCAN relaxation of the stack in the DFT code, 10 runs (406 atoms): 157 to 269 s each on 16 vCPUs (AMD EPYC, Intel Xeon)."]}